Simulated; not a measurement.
{"material": "amorphous Hf₇₀Si₁₉Al₁₁ oxide", "family": "amorphous high-κ oxides", "design": {"base": "Hf", "second": "Si", "second_percent": 19, "third": "Al", "third_percent": 11, "fourth": null, "fourth_percent": 0, "nitrogen": 0}, "nominal_atomic_percent": {"Al": 3.74, "Hf": 23.77, "O": 66.04, "Si": 6.45}, "method": "One cell of this glass, which learned potentials quenched from the melt and DFT then relaxed. One cell's values scatter about the glass's. Springs kept the hot anions from pairing. So fast a quench leaves more disorder than a real glass has, and the composition may really crystallise or unmix. VASP then calculated the cells in r²SCAN+rVV10 at one k-point, without spin. A cell counts as relaxed if no force is over 0.15 eV/Å. A learned potential proposes how the ions follow a strain or a field, and directions in which it slides are pinned. That can leave one cell's modulus a fifth too high. The moduli are Voigt's averages, an upper bound. Neighbours are counted within 1.32 times the cation's usual distance to its three nearest anions, and their means are over the cations. The mean bond length averages each kind of bond's median. The formation energy is from the elements' crystals and molecules, whose runs had their own cutoff and k-meshes, with no correction. The electrons' responses are plain r²SCAN's. The spectrum is of independent electrons on a finer mesh, with the empty bands raised by HSE06's shift. Tauc's line is fitted where α is 30,000 to 200,000 per cm, and no gap is given where it ends well below the cells' lowest transitions. The index is at 633 nm, from ε∞ in a finite field, with that spectrum's dispersion.", "check_against_measurements": {"summary": "Against measurements on dense films and bulk glasses of oxides and oxynitrides, this method's mean error, and its root-mean-square error in a change, were: density 1% low and 5% (45 cases); Young's modulus 18% low and 21% (29 cases); index 1% high and 3% (34 cases); dielectric constant κ 3% low and 37% (76 cases); Tauc gap 13% low and 23% (31 cases, and 1 with no value). Over amorphous materials of all sorts, they were 1% high and 2% for 50 bond lengths, and 1% high and 13% for 53 coordination numbers. No formation energy or thermal conductivity was compared.", "properties": {"density": {"bar": "met", "least_change_taken_as_resolved": "12%"}, "Young's modulus": {"bar": "missed, with an error in a change of 21% (23% among films), against a bar of 11% and 64% for predicting no change", "least_change_taken_as_resolved": "26%"}, "refractive index": {"bar": "missed, with an error in a change of 4.1% among films, against a bar of 3.5% and 19% for predicting no change", "least_change_taken_as_resolved": "7%"}, "dielectric constant κ": {"bar": "missed, with an error in a change of 37% (45% among films), against a bar of 15% and 90% for predicting no change", "least_change_taken_as_resolved": "57%"}, "Tauc gap": {"bar": "missed, with an error in a change of 23%, against a bar of 9% and 39% for predicting no change", "least_change_taken_as_resolved": "26%"}, "mean bond length": {"bar": "missed, with an error in a change of 2.7% among films, against a bar of 2% and 22% for predicting no change", "least_change_taken_as_resolved": "4%"}, "mean coordination number": {"bar": "missed, with an error in a change of 13% (15% among films), against a bar of 10% and 69% for predicting no change", "least_change_taken_as_resolved": "17%"}}}, "atoms_in_the_cell": {"Al": 4, "Hf": 24, "O": 68, "Si": 7}, "density_g_per_cm3": 7.406, "youngs_modulus_gpa": 134.525, "mean_coordination": 5.571, "mean_bond_length_angstrom": 2.01, "formation_energy_ev_per_atom": -3.5, "static_dielectric_constant": 13.276, "refractive_index": 1.935, "tauc_gap_ev": 5.625, "bulk_modulus_gpa": 92.767, "shear_modulus_gpa": 53.454, "electronic_dielectric_constant": 3.652, "hse06_gap_between_levels_at_gamma_ev": 5.507, "failures": [], "structure_from_the_learned_potential": {"cubic_cell_side_angstrom": 10.911, "positions_angstrom": {"Al": [[2.651, 2.387, 8.04], [3.038, 1.713, 10.673], [2.056, 8.408, 8.583], [4.672, 4.146, 1.224]], "Hf": [[8.035, 2.651, 0.875], [8.084, 8.221, 5.01], [10.868, 2.145, 10.457], [1.694, 2.984, 5.312], [10.427, 9.241, 10.006], [5.183, 0.835, 1.758], [1.568, 0.797, 2.651], [1.569, 10.205, 5.847], [6.606, 5.169, 7.081], [10.749, 4.297, 2.662], [8.687, 10.563, 2.632], [0.233, 8.511, 2.682], [4.924, 6.972, 10.246], [7.522, 10.595, 10.233], [5.613, 8.186, 2.591], [3.04, 5.772, 7.16], [4.341, 1.008, 4.851], [6.949, 8.397, 8.1], [7.547, 5.693, 1.878], [2.424, 7.085, 4.348], [8.077, 0.449, 6.313], [5.553, 1.574, 7.845], [9.485, 3.832, 6.629], [7.296, 3.126, 4.092]], "O": [[1.822, 9.262, 10.118], [9.469, 6.177, 1.735], [3.151, 7.046, 8.804], [10.237, 3.708, 9.39], [7.097, 6.943, 3.386], [6.236, 9.096, 9.937], [1.212, 1.583, 7.144], [8.104, 4.543, 10.861], [8.296, 4.845, 8.214], [3.808, 7.752, 3.18], [9.842, 7.641, 5.847], [9.852, 6.232, 10.02], [0.816, 6.6, 3.229], [10.704, 10.751, 2.899], [10.842, 3.886, 5.079], [10.539, 10.584, 6.522], [2.184, 3.911, 7.156], [5.667, 4.34, 4.789], [7.098, 7.044, 6.42], [5.899, 8.783, 4.643], [3.952, 8.358, 0.582], [4.054, 4.892, 2.675], [6.517, 1.263, 0.258], [9.24, 8.563, 3.153], [1.466, 1.371, 0.769], [3.722, 9.998, 5.34], [6.298, 6.59, 8.82], [5.739, 1.743, 3.499], [2.938, 5.128, 4.987], [2.314, 9.709, 7.52], [10.882, 0.258, 9.187], [3.689, 0.028, 0.283], [8.636, 4.181, 2.976], [7.151, 0.383, 8.363], [1.875, 0.977, 4.78], [8.723, 9.12, 9.121], [0.12, 7.874, 0.633], [1.352, 8.888, 4.37], [8.906, 1.473, 10.436], [6.569, 3.106, 7.494], [7.98, 9.385, 6.668], [6.409, 3.91, 1.775], [10.522, 5.484, 7.262], [3.918, 7.382, 5.904], [8.156, 10.365, 4.508], [1.468, 7.011, 6.323], [4.46, 5.194, 10.785], [3.589, 0.399, 2.951], [6.402, 10.02, 2.032], [3.769, 1.762, 6.687], [10.105, 2.965, 1.246], [8.516, 2.125, 5.225], [1.152, 2.85, 3.148], [1.81, 9.675, 1.741], [8.096, 1.575, 2.555], [4.05, 1.882, 9.161], [9.158, 9.985, 0.586], [0.687, 5.134, 0.97], [6.079, 0.789, 5.972], [6.216, 6.955, 1.001], [1.785, 2.495, 9.586], [8.013, 4.569, 5.606], [4.082, 2.501, 0.996], [9.503, 1.819, 7.473], [4.693, 4.956, 7.427], [3.527, 2.869, 4.34], [0.285, 7.972, 8.333], [5.28, 9.129, 7.302]], "Si": [[4.751, 8.796, 5.824], [2.846, 9.53, 0.474], [10.839, 7.013, 6.933], [10.764, 0.821, 7.642], [4.182, 4.347, 4.162], [9.111, 4.836, 9.591], [10.583, 6.3, 0.558]]}}, "structure_relaxed_by_dft": {"cubic_cell_side_angstrom": 10.837, "positions_angstrom": {"Al": [[2.637, 2.381, 7.999], [2.991, 1.737, 10.622], [2.05, 8.375, 8.515], [4.62, 4.162, 1.23]], "Hf": [[7.959, 2.66, 0.83], [8.014, 8.169, 4.937], [10.774, 2.134, 10.396], [1.667, 2.958, 5.288], [10.365, 9.163, 9.946], [5.154, 0.889, 1.751], [1.572, 0.788, 2.657], [1.544, 10.086, 5.79], [6.531, 5.138, 6.992], [10.686, 4.311, 2.673], [8.628, 10.519, 2.624], [0.211, 8.441, 2.647], [4.881, 6.952, 10.148], [7.424, 10.457, 10.261], [5.557, 8.164, 2.503], [3.0, 5.717, 7.135], [4.321, 0.97, 4.853], [6.897, 8.336, 8.032], [7.515, 5.672, 1.855], [2.413, 6.993, 4.289], [8.033, 0.429, 6.315], [5.538, 1.578, 7.845], [9.41, 3.788, 6.627], [7.273, 3.109, 4.081]], "O": [[1.832, 9.196, 10.058], [9.446, 6.125, 1.682], [3.152, 7.026, 8.746], [10.094, 3.654, 9.261], [7.03, 6.924, 3.343], [6.129, 8.968, 9.87], [1.197, 1.584, 7.09], [8.018, 4.555, 10.753], [8.253, 4.941, 8.101], [3.775, 7.718, 3.144], [9.778, 7.571, 5.777], [9.834, 6.203, 9.921], [0.779, 6.476, 3.204], [10.638, 10.671, 2.917], [10.741, 3.849, 5.048], [10.451, 10.493, 6.468], [2.131, 3.883, 7.128], [5.622, 4.308, 4.809], [6.992, 7.01, 6.321], [5.853, 8.789, 4.551], [3.968, 8.335, 0.63], [4.019, 4.903, 2.695], [6.429, 1.315, 0.195], [9.145, 8.5, 3.107], [1.431, 1.361, 0.773], [3.66, 9.887, 5.295], [6.229, 6.52, 8.719], [5.717, 1.727, 3.511], [2.872, 5.045, 4.983], [2.291, 9.708, 7.493], [10.834, 0.227, 9.137], [3.665, 0.06, 0.283], [8.588, 4.19, 2.97], [7.068, 0.311, 8.357], [1.869, 0.941, 4.756], [8.628, 9.042, 9.108], [0.19, 7.803, 0.625], [1.34, 8.776, 4.305], [8.842, 1.392, 10.404], [6.636, 3.071, 7.481], [7.963, 9.297, 6.629], [6.353, 3.9, 1.774], [10.528, 5.437, 7.206], [3.936, 7.258, 5.815], [8.085, 10.306, 4.484], [1.499, 7.043, 6.289], [4.408, 5.169, 10.695], [3.597, 0.358, 2.936], [6.441, 9.987, 1.882], [3.755, 1.753, 6.667], [10.016, 2.997, 1.216], [8.491, 2.096, 5.209], [1.151, 2.83, 3.132], [1.791, 9.618, 1.741], [8.029, 1.604, 2.522], [4.027, 1.918, 9.136], [9.128, 9.872, 0.622], [0.76, 5.063, 0.93], [6.042, 0.78, 5.974], [6.18, 6.909, 0.966], [1.748, 2.505, 9.526], [7.973, 4.541, 5.554], [4.015, 2.519, 1.042], [9.42, 1.767, 7.471], [4.629, 4.842, 7.382], [3.505, 2.812, 4.304], [0.275, 7.94, 8.271], [5.232, 9.062, 7.228]], "Si": [[4.722, 8.702, 5.748], [2.836, 9.484, 0.485], [10.782, 6.973, 6.874], [10.703, 0.793, 7.599], [4.142, 4.299, 4.164], [9.035, 4.843, 9.491], [10.59, 6.231, 0.524]]}}, "run_times": ["melt and quench on the learned potential PET-MAD-S 1.6 (with VASP's single points, to correct its pressure), 6 runs (98 to 103 atoms): 6,264 to 8,141 s each on 4 vCPUs (AMD EPYC).", "r²SCAN+rVV10 relaxation in VASP, 6 runs (98 to 103 atoms): 363 to 710 s each on 16 vCPUs (AMD EPYC).", "r²SCAN response to a field in VASP, 4 runs (100 to 103 atoms): 1,118 to 2,053 s each on 16 vCPUs (AMD EPYC).", "r²SCAN+rVV10 force constants in VASP, 4 runs (100 to 103 atoms): 500 to 836 s each on 16 vCPUs (AMD EPYC).", "r²SCAN+rVV10 elastic constants in VASP, 6 runs (98 to 103 atoms): 1,009 to 1,761 s each on 16 vCPUs (AMD EPYC).", "HSE06 levels in VASP, 4 runs (100 to 103 atoms): 172 to 270 s each on 16 vCPUs (AMD EPYC).", "r²SCAN optical spectrum in VASP, 4 runs (100 to 103 atoms): 547 to 976 s each on 16 vCPUs (AMD EPYC)."]}